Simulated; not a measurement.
{"formula": "MgF2", "space_group": "P4_2/mnm", "property": "surface energy and band edges", "of": {"face": "(1 0 0)", "termination": "F, with Mg at 0.91 Å beneath it as cut"}, "method": {"name": "r²SCAN on a slab, with HSE06 for the band edges that are marked so", "program": "dft", "known_error": "In our tests on ten faces, ionisation energies were on average 0.4 eV off in HSE06 and 0.8 in r²SCAN, and up to 1.1 and 1.7 too low (MgO), and seven faces' affinities 0.3 and 0.4 eV off on average, and up to 0.9 and 1.2; the surface energy is untested."}, "notes": ["The band edges are the crystal's own, and leave out the face's states in the gap.", "The cut breaks 14.2 Mg–F (1.98 Å) bonds per nm², for the two new faces together.", "The slab is bare and stoichiometric. A learned potential (PET-OMat) chose its cut and starting positions, from which r²SCAN relaxed it, with its middle held. A reconstruction may have been missed.", "The remaining notes are on the crystal's structure and ground state.", "The gap of a halide in r²SCAN is typically 25 to 35% too narrow, by our tests."], "caution": "Some of these results are doubtful; see the notes after them.", "structure": {"cell": {"a": 4.622, "c": 3.046}, "sites": [["Mg", "2a", 0, 0, 0], ["F", "4f", 0.303, 0.303, 0]], "relaxed_in": "r²SCAN", "starting_structure": "a calculated one from the Materials Project", "slab": {"atoms": 30, "thickness_A": 23.1, "surface_cell": {"a": 3.05, "b": 4.62, "gamma": 90.0}}}, "values": {"surface_energy_J_per_m2": 0.88, "ionisation_energy_eV": 10.45, "electron_affinity_eV": 2.38, "ionisation_energy_hse06_eV": 11.59, "electron_affinity_hse06_eV": 2.11, "gap_at_face_eV": 7.6, "filled_surface_states_above_valence_top_eV": 0.47, "tensile_surface_stress_averaged_over_directions_N_per_m": 0.7, "outer_atoms_move_out_from_slab_middle_A": {"F": 0.07}}, "ground_state": {"method": "r²SCAN", "program": "dft", "energy_above_hull_meV_per_atom": 0, "magnetic_order": "none"}, "notes_on_the_results": {"notes": ["The gap is wider than any in our tests, so the band edges may be off by more than in those.", "The remaining notes are on the crystal's structure and ground state.", "The crystal's relaxation began in space group Pnnm with 6 atoms in the primitive cell, and ended within 0.03 Å of the higher symmetry of space group P4_2/mnm."]}, "run_times": {"this_property": ["The learned potential PET-OMat, first guess at the structure, which DFT may not use (6 atoms): 7 s on 4 vCPUs (Intel Xeon).", "The learned potential PET-OMat, screening and relaxations of candidate slabs, 3 runs (at most 128 atoms): from 23 s (1 face) to 3.6 min (13 faces) on 16 vCPUs (AMD EPYC), summing to 4.7 min.", "r²SCAN relaxation in a fixed cell, 5 runs (cell with vacuum, 4 steps): from 6 s (30 atoms, 12 k-points) to 16 s (30 atoms, 24 k-points) on 16 vCPUs (AMD EPYC), summing to 53 s.", "r²SCAN relaxation in a fixed cell (18 atoms, 24 k-points, cell with vacuum, 4 steps): 18 s on 4 vCPUs (AMD EPYC).", "r²SCAN single point, 10 runs: from 4 s (6 atoms, 224 k-points) to 26 s (30 atoms, 35 k-points, cell with vacuum) on 4 vCPUs (AMD EPYC), summing to 2.2 min.", "r²SCAN single point, 2 runs (42 atoms, cell with vacuum): 7 s (20 k-points) and 12 s (28 k-points) on 16 vCPUs (AMD EPYC).", "r²SCAN single point with band energies, 3 runs (cell with vacuum): from 21 s (42 atoms, 20 k-points, bands at 28 k-points) to 23 s (30 atoms, 35 k-points, bands at 37 k-points) on 16 vCPUs, summing to 66 s.", "r²SCAN single point with band energies, 2 runs (6 atoms, bands at 1 k-point): 4 s (108 k-points) and 5 s (175 k-points) on 4 vCPUs (AMD EPYC).", "HSE06 single point with band energies (6 atoms, 108 k-points, bands at 2 k-points): 6 s on 16 vCPUs (AMD EPYC).", "HSE06 single point, 3 runs (cell with vacuum): from 36 s (18 atoms, 12 k-points) to 83 s (30 atoms, 9 k-points) on 16 vCPUs (AMD EPYC), summing to 3.0 min.", "Together these used 2.9 vCPU-hours.", "These runs were for 3 cuts of its faces together."]}}